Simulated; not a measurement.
{"formula": "C10H8Cl2O4", "space_group": "P-1", "property": "effective masses", "method": {"name": "r²SCAN+rVV10 without spin–orbit coupling or phonons, as the bare bands' conductivity masses, averaged over each edge's carriers at 300 K", "program": "The DFT code and BoltzTraP2 26.3.1"}, "notes": ["A carrier's mass is the harmonic mean over directions.", "The distance to the next band is the least at one k-point, among the states within 0.1 eV of the edge.", "A density-of-states mass gives the effective density of states at 300 K, and can lie under the conductivity mass where a band isn't parabolic.", "Values are capped at 50 mₑ. A heavier mass is only rough, and the interpolation's noise can make it far too light.", "Coordinates of k are in the reciprocal axes of the conventional cell.", "The remaining notes are on the crystal's structure and ground state.", "In a crystal of molecules, the gap in r²SCAN+rVV10 was typically 35 to 45% narrower than by G₀W₀ in our tests."], "caution": "Some of these results are doubtful; see the notes after them.", "values": {"electron_mass_mₑ": 12, "electron_masses_by_direction_mₑ": {"at 13° from [110]": 4.5, "at 9° from [1−10]": 32, "at 5° from the normal to the ab plane": "over 50"}, "electron_density_of_states_mass_mₑ": 9.2, "effective_density_of_conduction_states_at_300_K_per_cm3": 7e+20, "conduction_bottom_at": "zone-boundary point k = (0.5, 0, −0.5)", "distance_to_the_next_conduction_band_eV": 0.11, "hole_mass_mₑ": 9.6, "hole_masses_by_direction_mₑ": {"at 10° from the normal to the ab plane": 6.5, "at 16° from [1−10]": 11, "at 9° from [110]": 15}, "hole_density_of_states_mass_mₑ": 8.5, "effective_density_of_valence_states_at_300_K_per_cm3": 6.2e+20, "valence_top_at": "near k = (0.2, 0.22, 0.34)", "distance_to_the_next_valence_band_eV": 0.09}, "structure": {"cell": {"a": 6.907, "b": 7.594, "c": 10.458, "alpha": 97.47, "beta": 110.09, "gamma": 88.15}, "sites": [["C", "2i", 0.1765, 0.2165, 0.2426], ["C", "2i", 0.1788, 0.6917, 0.1278], ["C", "2i", 0.2086, 0.2945, 0.3876], ["C", "2i", 0.2072, 0.1758, 0.4777], ["C", "2i", 0.2414, 0.6166, 0.3487], ["C", "2i", 0.2398, 0.4763, 0.435], ["C", "2i", 0.2395, 0.2357, 0.6147], ["C", "2i", 0.2715, 0.5355, 0.5726], ["C", "2i", 0.2733, 0.4165, 0.6626], ["C", "2i", 0.3349, 0.151, 0.0767], ["H", "2i", 0.0794, 0.7998, 0.145], ["H", "2i", 0.1176, 0.626, 0.0232], ["H", "2i", 0.1879, 0.0349, 0.4429], ["H", "2i", 0.2465, 0.0273, 0.0388], ["H", "2i", 0.2592, 0.2533, 0.0133], ["H", "2i", 0.2969, 0.6759, 0.6087], ["H", "2i", 0.3338, 0.7437, 0.1498], ["H", "2i", 0.4922, 0.1351, 0.0777], ["O", "2i", 0.0121, 0.1601, 0.1618], ["O", "2i", 0.1851, 0.5574, 0.2148], ["O", "2i", 0.287, 0.7706, 0.3949], ["O", "2i", 0.3527, 0.2098, 0.217], ["Cl", "2i", 0.237, 0.084, 0.7226], ["Cl", "2i", 0.3187, 0.4941, 0.8328]], "relaxed_in": "r²SCAN+rVV10", "starting_structure": "a measured one from the Crystallography Open Database"}, "ground_state": {"method": "r²SCAN+rVV10", "program": "dft", "energy_above_hull_meV_per_atom": 263, "magnetic_order": "none"}, "notes_on_the_results": {"notes": ["Electrons, whose edge lies at the zone-boundary point k = (0.5, 0, −0.5): 4.55 mₑ at 13° from [110], 31.6 at 9° from [1−10] and 140 at 5° from the normal to the ab plane, with a harmonic mean of 11.6. Their density-of-states mass, with all bands and valleys, is 9.19 mₑ. At the edge's own wavevector, the next band lies 0.27 eV higher. Among the states within 0.1 eV of the edge, that vertical distance falls to about 0.11 eV.", "HSE06 puts the valence top near k = (0.31, 0.2, −0.67), so the holes' masses may differ from these.", "The remaining notes are on the crystal's structure and ground state.", "Its volume ends 9% smaller than in the measured structure from which it began. The calculation leaves out thermal and zero-point expansion."], "on_the_method": {"known_error": "We have no test on crystals of molecules or on bands as narrow as its electrons' and holes', whose masses depend strongly on the functional, and whose real carriers often hop as small polarons."}}, "run_times": {"this_property": ["r²SCAN+rVV10 single point with band energies, 5 runs (48 atoms, 24 k-points): from 14 s (bands at 1 k-point) to 77 s (bands at 320 k-points) on 16 vCPUs (Intel Xeon), summing to 3.7 min.", "BoltzTraP2, band interpolation and Boltzmann transport (48 atoms, 5 bands, 308 irreducible k-points): 3 s on 4 vCPUs (Intel Xeon).", "Together these used 60 vCPU-minutes."]}}